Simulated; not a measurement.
{"formula": "Cd4OS3", "space_group": "Pmn2_1", "property": "point defect", "of": {"defect": "S vacancy", "site": ["S", "2a", 0, 0.1543, 0.6091]}, "method": {"name": "HSE06 supercell at one k-point, with the atoms held where r²SCAN left them after a search in PBEsol, and corrected for its size", "program": "VASP 6.6.1, with our DFT code for the band gap and the permittivities, and pydefect 0.10.1 for the correction", "known_error": "Seven anion vacancies' levels were 0.5 eV from measured ones on average."}, "notes": ["The remaining notes are on the crystal's structure and ground state.", "The gap of an oxide of Zn, Cd, In or tetravalent Sn in r²SCAN is often half the real one."], "caution": "Some of these results are doubtful; see the notes after them.", "structure": {"cell": {"a": 8.03, "b": 6.96, "c": 6.507}, "sites": [["Cd", "2a", 0, 0.1262, 0], ["Cd", "2a", 0, 0.8214, 0.4485], ["Cd", "4b", 0.2285, 0.6793, 0.0023], ["O", "2a", 0, 0.8263, 0.1096], ["S", "2a", 0, 0.1543, 0.6091], ["S", "4b", 0.2465, 0.3294, 0.1117]], "relaxed_in": "r²SCAN", "starting_structure": "a calculated one from the Alexandria database"}, "values": {"host_band_gap_eV": 1.77, "stable_charges": [2, 0], "further_charges_may_be_stable": true, "transition_levels": [{"charges": "+2/0", "above_valence_band_eV": 1.61, "below_conduction_band_eV": 0.16}]}, "ground_state": {"method": "r²SCAN", "program": "our DFT code", "energy_above_hull_meV_per_atom": 37, "magnetic_order": "none"}, "notes_on_the_results": {"notes": ["Charges from +2 to 0 were calculated, in a supercell of 48 atoms whose images lie 9.5 Å apart. There, at one mean-value k-point, away from Γ, VASP relaxed eight defect structures with PBEsol, and then, with r²SCAN, the best at each charge that the defect held. A relaxation stops, often at its first step in the second functional, once it is predicted to gain under 4 meV more in the first or 8 meV in the second, and that gain is counted. One that runs out of steps may have up to 50 meV left. The size correction (after Kumagai and Oba) uses a static permittivity of 9.5 to 10.3 by axis. Of two sites it is on the one that is lowest at a charge of +2, by 0.18 eV in PBEsol. Its other charges were started only there, and on another site its levels may differ.", "VASP then ran HSE06 on three of the defect's structures and on the perfect cell, with the atoms held. Those are the states that were stable in r²SCAN or might become so, and the hybrid hasn't tested any other charge. The valence-band top is the perfect cell's highest level, moved by r²SCAN's step from its k-point to the true top, and the gap of 1.8 eV is HSE06's by our DFT code.", "As the Fermi level rises through the gap, the defect's charge goes from +2 to 0. (+2/0) lies 1.61 eV above the valence-band top and 0.16 eV below the conduction-band bottom. It takes more than one electron at once, but there the charge +1 lies 0.07 eV higher by a hydrogen-like estimate, so near that a negative U isn't shown. No negative state was found to be stable in the gap.", "Counting from the valence-band top, the study from r²SCAN's energies, in the same gap, has (+2/0) at 1.45 eV.", "At a charge of +2, its 4 nearest Cd (at first 2.56 Å away) move about 0.6 Å outwards. At a charge of 0, its 4 nearest Cd (at first 2.56 Å away) move by up to 0.6 Å outwards and 0.6 Å inwards.", "No run was made at a negative charge, since the search stops where PBEsol shows no level of the defect's own for more electrons, so such a state isn't ruled out."]}, "run_times": {"this_property": ["Our DFT code, r²SCAN single point (16 atoms, 36 k-points): 18 s on 4 vCPUs (AMD EPYC).", "Our DFT code, HSE06 single point (16 atoms, 54 k-points): 3.5 min on 16 vCPUs (AMD EPYC).", "Our DFT code, r²SCAN single point with band energies (16 atoms, 54 k-points, bands at 4 k-points): 21 s on 4 vCPUs (AMD EPYC).", "Our DFT code, r²SCAN DFPT Γ-point phonons, permittivity and Born charges with their ground state (16 atoms, 72 k-points, 336-point k-mesh for the density and further k-points of its own for the field's response): 6.7 min on 16 vCPUs (AMD EPYC).", "pydefect, finite-size charge corrections, 9 runs: 2 to 3 s each on 4 vCPUs (AMD EPYC), summing to 20 s.", "Its runs, timed or not, include those on the perfect crystal, and the semilocal search for the defect's structures."]}}